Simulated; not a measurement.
{"formula": "AgCu3Mn4O12", "space_group": "Im-3", "property": "relaxed structure and formation energy", "method": {"name": "r²SCAN+U (U = 3 eV on Cu and 1.7 eV on Mn)", "program": "dft", "known_error": "On oxides, oxysalts and halides of mono- and divalent Cu in our tests, each left out of the fit of its elements' energies, it missed measured formation enthalpies by 0.02 eV per atom on average. Its competing phases and elements may have used any of our builds. Put on one zero, their energies agreed within 0.13 meV per atom in nine of ten, but about one magnetic run in fifty ended in another state."}, "notes": ["A learned potential took the relaxation's first steps, and DFT finished it. No distortion of lower symmetry was looked for, except any that an order of spins or orbitals brings, so the crystal may be unstable against one.", "The hull is built from a list of measured and predicted phases of these elements, in the same method. Most of those were relaxed by a learned potential and then loosely by DFT, which in a few left the potential's cell as it was.", "The energies of the metals with a U, and of O₂, F₂ and Cl₂, each have a shift that is fitted to measured formation enthalpies.", "The states at the Fermi level are averaged over about 0.1 eV.", "The formation energy is relative to fcc Ag, Cu's fitted energy, Mn's fitted energy and O₂'s fitted energy.", "Our list of phases has no other structure of this formula, so none was compared.", "r²SCAN+U can choose the wrong magnetic order, or give one to a crystal that really has none."], "caution": "Some of these results are doubtful; see the notes after them.", "structure": {"cell": {"a": 7.208}, "sites": [["Ag", "2a", 0, 0, 0], ["Cu", "6b", 0, 0.5, 0.5], ["Mn", "8c", 0.25, 0.25, 0.25], ["O", "24g", 0, 0.186, 0.3059]], "relaxed_in": "r²SCAN+U (U = 3 eV on Cu and 1.7 eV on Mn)", "before_relaxation": {"source": "a calculated one from the Alexandria database", "space_group": "Im-3", "cell": {"a": 7.39}, "sites": [["Ag", "2a", 0, 0, 0], ["Cu", "6b", 0, 0.5, 0.5], ["Mn", "8c", 0.25, 0.25, 0.25], ["O", "24g", 0, 0.1752, 0.3162]]}}, "values": {"formation_energy_eV_per_atom": -1.311, "energy_above_hull_meV_per_atom": 62, "band_gap_eV": 0.0, "states_at_fermi_level_per_eV_per_atom": 0.46, "unenhanced_sommerfeld_coefficient_mJ_per_K2_per_mol_of_atoms": 1.07, "density_g_per_cm3": 6.3, "volume_Å3_per_atom": 9.36, "magnetic_order": "ferrimagnetic", "kind_of_order_is_decided_in_this_method": true, "net_moment_μB_per_formula_unit": 8.04, "dimensions_of_bonding": 3, "is_polar": false, "nearest_neighbours_Å": {"Mn–O": 1.9, "Cu–O": 1.94, "Ag–O": 2.58}, "neighbours": {"Ag": "12 O at 2.58 Å [AgO₁₂ icosahedron]", "Cu": "8 O (4 at 1.94 and 4 at 2.66 Å) [CuO₄ square; 4 more O at 3.16 Å]", "Mn": "6 O at 1.90 Å [MnO₆ octahedron]", "O": "2 Mn at 1.90 Å, 2 Cu at 1.94 and 2.66 Å and 1 Ag at 2.58 Å"}, "shortest_distances_of_other_pairs_Å": {"Ag–Mn": 3.12, "Cu–Mn": 3.12, "Ag–Cu": 3.6, "Cu–Cu": 3.6, "Mn–Mn": 3.6}, "lowest_mixture_of_other_formulas": [{"formula": "MnO2", "space_group": "P4_2/mnm", "share_of_atoms": 0.525, "formation_energy_eV_per_atom": -1.836, "structure_is_from": "the Materials Project"}, {"formula": "CuO", "space_group": "C2/c", "share_of_atoms": 0.25, "formation_energy_eV_per_atom": -0.813, "structure_is_from": "the Materials Project"}, {"formula": "Ag2CuMnO4", "space_group": "C2/m", "share_of_atoms": 0.2, "formation_energy_eV_per_atom": -1.03, "structure_is_from": "our own calculations"}, {"formula": "O2", "share_of_atoms": 0.025}], "energy_above_that_mixture_meV_per_atom": 62}, "notes_on_the_results": {"notes": ["Through its 12 O, Ag shares faces with 8 Mn, edges with 6 Cu, and corners with 12 Cu. Through its 8 O, Cu shares edges with 2 Ag, 4 Cu and 8 Mn, and corners with 4 Ag. Through its 6 O, Mn shares faces with 2 Ag, edges with 6 Cu, and corners with 6 Mn (Mn–O–Mn 142°).", "Occupations of the d shells' natural orbitals, out of 1 for each spin, with U = 3 eV on Cu and 1.7 eV on Mn: Cu, majority 1.00 × 2, 0.99 × 2, 0.98 and minority 0.99 × 3, 0.98, 0.38; Mn, majority 0.99, 0.98 × 2, 0.49 × 2 and minority 0.31 × 2, 0.14 × 3.", "The electrons with a U may settle in several states, and this is the lowest that a search found in this cell.", "Its Fermi level lies about 0.2 eV below a gap of about 0.3 eV, with 1 hole between them for every 20 atoms.", "The crystal comes out as a metal with its U, which suits insulators: a U favours moments, and an order of charges or orbitals that would open a gap can be missed."]}, "run_times": {"relaxation_and_ground_state": ["The learned potential PET-OMat, first guess at the structure, which DFT may not use (20 atoms): 7 s on 4 vCPUs (AMD EPYC).", "r²SCAN+U single point, 20 runs (20 atoms): from 9 s (3×3×3 k-mesh, spin-polarised, light settings) to 27 s (4×4×4 k-mesh, spin-polarised) on 4 vCPUs (AMD EPYC), summing to 5.6 min.", "r²SCAN+U single point, 12 runs (spin-polarised): from 8 s (20 atoms, 5×5×5 k-mesh, light settings) to 95 s (40 atoms, 256 k-points) on 16 vCPUs (AMD EPYC), summing to 5.8 min.", "r²SCAN+U search for the lowest filling of the orbitals, 2 runs (20 atoms, 3×3×3 k-mesh, spin-polarised, light settings): 17 to 68 s each on 4 vCPUs (AMD EPYC).", "r²SCAN+U relaxation, 3 runs (spin-polarised): from 15 s (20 atoms, 6×6×6 k-mesh, 8 steps) to 2.9 min (40 atoms, 5×5×5 k-mesh, 13 steps) on 16 vCPUs (AMD EPYC), summing to 3.5 min.", "r²SCAN+U single point with band energies, 2 runs (20 atoms, 8×8×8 k-mesh, spin-polarised): 14 s (bands at 14 k-points) and 23 s (bands at 90 k-points) on 16 vCPUs (AMD EPYC).", "Together these used 3.1 vCPU-hours."]}}